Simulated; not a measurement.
{"formula": "TlPO3", "space_group": "P2_1/c", "property": "Seebeck coefficient against doping and temperature", "of": {"carriers": "holes"}, "method": {"name": "Boltzmann equation at a constant relaxation time, on HSE06's bands with spin–orbit coupling, as our own script fitted them to its levels and r²SCAN's", "program": "The DFT code and BoltzTraP2 26.3.1", "known_error": "In our only tests with gaps over 1 eV in r²SCAN, on three oxides and TiCoSb, whose gaps reach 2.2 eV, it fell short of all 14 measured coefficients, typically by a third. Our checks add no k-points between the lines that a note describes, so a value can occasionally be off by several times what they show, above all where many bands cross near an edge, as in a supercell."}, "notes": ["Each mass is that of one parabolic band with as many holes and the same conductivity or Seebeck coefficient.", "The values without an axis are for grains of all orientations side by side. In so low a symmetry the axes are the conductivity's principal ones, which are found anew at each doping and temperature.", "While one sign of carrier conducts, the coefficient depends on how the relaxation time changes with energy, and not on its length. The second set of values has scattering in proportion to the density of states, which in doped crystals missed measurements by more, nearly always falling short, and sometimes had the wrong sign.", "Doping only moves the Fermi level in the static crystal's bands, which is crude at 10²¹ per cm³. Phonon drag and polarons are left out, and whether the crystal can be so doped or so heated isn't calculated.", "The remaining notes are on the crystal's structure and ground state.", "The gap in r²SCAN is typically 20 to 30% too narrow, by our tests.", "With spin–orbit coupling a gap in r²SCAN is usually too narrow, so it needn't be nearer the real one than the gap without."], "caution": "Some of these results are doubtful; see the notes after them.", "structure": {"cell": {"a": 6.299, "b": 4.273, "c": 13.092, "beta": 111.49}, "sites": [["Tl", "4e", 0.1861, 0.1615, 0.4103], ["P", "4e", 0.3585, 0.5068, 0.6819], ["O", "4e", 0.1457, 0.139, 0.1852], ["O", "4e", 0.3612, 0.6555, 0.5796], ["O", "4e", 0.4362, 0.7446, 0.282]], "relaxed_in": "r²SCAN", "starting_structure": "a calculated one from the Open Quantum Materials Database"}, "values": {"net_doping_per_cm3": [1e+18, 1e+19, 1e+20, 1e+21], "seebeck_coefficient_microvolt_per_K": {"300 K": [757, 558, 361, 168], "600 K": [816, 618, 420, 221], "900 K": [843, 645, 446, 247]}, "seebeck_coefficient_with_scattering_by_density_of_states_microvolt_per_K": {"300 K": [730, 532, 335, 150], "600 K": [810, 611, 414, 220], "900 K": [851, 653, 455, 258]}, "seebeck_coefficient_by_axis_microvolt_per_K": {"best conducting": {"300 K": [748, 549, 352, 163], "600 K": [810, 612, 413, 216], "900 K": [835, 636, 438, 238]}, "second": {"300 K": [747, 549, 351, 159], "600 K": [803, 604, 406, 207], "900 K": [824, 626, 427, 226]}, "third": {"300 K": [797, 598, 399, 193], "600 K": [846, 648, 449, 249], "900 K": [876, 678, 479, 280]}}, "conductivity_over_relaxation_time_1e18_per_ohm_m_s": {"300 K": [0.0065, 0.065, 0.65, 6.4], "600 K": [0.0059, 0.059, 0.59, 5.8], "900 K": [0.0054, 0.054, 0.54, 5.3]}, "conductivity_over_relaxation_time_by_axis_1e18_per_ohm_m_s": {"best conducting": {"300 K": [0.0085, 0.085, 0.84, 7.9], "600 K": [0.0073, 0.073, 0.73, 7.0], "900 K": [0.0064, 0.064, 0.64, 6.2]}, "second": {"300 K": [0.0073, 0.073, 0.72, 6.8], "600 K": [0.0061, 0.061, 0.6, 5.8], "900 K": [0.0051, 0.051, 0.51, 4.9]}, "third": {"300 K": [0.0037, 0.038, 0.38, 4.3], "600 K": [0.0044, 0.044, 0.44, 4.5], "900 K": [0.0047, 0.047, 0.47, 4.7]}}, "fermi_level_below_the_valence_band_top_eV": {"300 K": [-0.17, -0.11, -0.05, 0.03], "600 K": [-0.38, -0.26, -0.14, -0.01], "900 K": [-0.61, -0.43, -0.25, -0.06]}, "conductivity_mass_in_electron_masses": {"300 K": [4.3, 4.3, 4.3, 4.4], "600 K": [4.8, 4.8, 4.8, 4.9], "900 K": [5.2, 5.2, 5.2, 5.4]}, "seebeck_mass_in_electron_masses": {"300 K": [7.7, 7.7, 7.7, 7.2], "600 K": [6.1, 6.1, 6.1, 5.8], "900 K": [5.0, 5.0, 5.0, 4.8]}, "highest_power_factor_over_relaxation_time_1e10_W_per_m_K2_s": {"300 K": 18, "600 K": 28, "900 K": 32}, "doping_at_that_power_factor_per_cm3": {"300 K": 1e+21, "600 K": 1e+21, "900 K": 1e+21}, "seebeck_coefficient_at_that_power_factor_microvolt_per_K": {"300 K": 168, "600 K": 221, "900 K": 247}, "gap_of_these_bands_eV": 4.86}, "ground_state": {"method": "r²SCAN", "program": "dft", "energy_above_hull_meV_per_atom": 0, "magnetic_order": "none"}, "notes_on_the_results": {"notes": ["The bands are r²SCAN's, corrected by a fit to HSE06's own levels at 36 k-points. Near the edges the fit misses a point that is left out of it by about 4 meV, on average.", "The bands have a gap of 4.86 eV, against a gap of 4.09 eV in r²SCAN with spin–orbit coupling.", "The sums count the calculated bands' states within 1.2 eV of the band edges, with BoltzTraP2's limit on the Fermi function's argument (fd._FD_XMAX) set to 60. For the second set, our script finds the mean squared velocity at each energy in bins of 0.005 meV, on up to eight randomly shifted k-meshes.", "BoltzTraP2 interpolated the bands from 1,637 k-points that symmetry leaves distinct, and misses further points near the edges by about 1 meV. The crystal's lattice planes lie up to 12.2 Å apart, so each k-point near a band edge was put on a line of 16 across the zone, at right angles to those planes. As a check, the sums were repeated with lines of half as many, and with a Fourier series that is smoother from one line to the next, each time with other random shifts. That changes the given tables of Seebeck coefficients and conductivities by 3% or less, with a coefficient's size taken as at least 86 μV/K and at most 500.", "The highest power factor is sought among the dopings of 10¹⁷ to 10²¹ per cm³ that give the coefficient the carriers' own sign, and leave the Fermi level within 0.5 eV of the gap. At 300, 600 and 900 K it is still rising at one of those limits."]}, "run_times": {"this_property": ["r²SCAN+SOC single point with band energies, 8 runs (20 atoms, 36 k-points): from 21 s (bands at 6 k-points) to 61 s (bands at 91 k-points) on 16 vCPUs (Intel Xeon), summing to 5.6 min.", "Gaussian-process model of a hybrid's correction to the bands, 3 runs: 2 to 4 s each on 4 vCPUs (AMD EPYC), summing to 8 s.", "HSE06+SOC single point with band energies, 2 runs (20 atoms, 12 k-points, light settings): 99 s (bands at 12 k-points) and 4.1 min (bands at 18 k-points) on 16 vCPUs (Intel Xeon).", "r²SCAN+SOC single point with band energies, 12 runs (20 atoms, 36 k-points): from 51 s (bands at 103 k-points) to 6.4 min (bands at 104 k-points) on 16 vCPUs (Intel Xeon), summing to 26 min.", "BoltzTraP2, band interpolation and Boltzmann transport, 3 runs (20 atoms, 10 bands): from 16 s (826 irreducible k-points) to 34 s (1,637 irreducible k-points) on 4 vCPUs, summing to 82 s.", "Together these used 10 vCPU-hours."]}}